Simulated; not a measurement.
{"formula": "Ni2(TeO3)Cl2", "space_group": "P2_1/m", "property": "relaxed structure and formation energy", "method": {"name": "r²SCAN+U+rVV10 (U = 2.4 eV on Ni)", "program": "dft", "known_error": "On oxides and halides with a U in our tests, it missed measured formation enthalpies by 0.03 eV per atom and volumes by 2% on average. Its competing phases and elements may have used any of our builds. Put on one zero, their energies agreed within 0.13 meV per atom in nine of ten, but about one magnetic run in fifty ended in another state."}, "notes": ["A learned potential took the relaxation's first steps, and DFT finished it. No distortion of lower symmetry was looked for, except any that an order of spins or orbitals brings, so the crystal may be unstable against one.", "The values with spin–orbit coupling rest on a further run, with no atom moved and the spins started along c. All the others leave it out.", "The hull is built from a list of measured and predicted phases of these elements, in the same method. Most of those were relaxed by a learned potential and then loosely by DFT, which in a few left the potential's cell as it was.", "The energies of the metals with a U, and of O₂, F₂ and Cl₂, each have a shift that is fitted to measured formation enthalpies.", "A label such as Ni1 counts that element's sites, in the structure's order.", "The formation energy is relative to Ni's fitted energy, trigonal Te, Cl₂'s fitted energy and O₂'s fitted energy.", "Our list of phases has no other structure of this formula, so none was compared.", "Its gap is called direct or indirect in the zone of the magnetic cell, which is twice as large as the crystal's primitive cell and folds its bands.", "In our tests on oxides of divalent Mn or Ni, the gap in r²SCAN with a U was mostly too narrow, by up to 1.8 eV.", "r²SCAN+U+rVV10 can choose the wrong magnetic order, or give one to a crystal that really has none."], "values": {"formation_energy_eV_per_atom": -1.132, "energy_above_hull_meV_per_atom": 18, "band_gap_eV": 2.75, "gap_is_direct": false, "least_direct_gap_eV": 2.88, "density_g_per_cm3": 4.69, "volume_Å3_per_atom": 16.1, "magnetic_order": "antiferromagnetic", "kind_of_order_is_decided_in_this_method": true, "net_moment_μB_per_formula_unit": 0.0, "formation_energy_with_spin_orbit_eV_per_atom": -1.125, "band_gap_with_spin_orbit_eV": 2.74, "dimensions_of_bonding": 2, "is_polar": false, "nearest_neighbours_Å": {"Te–O": 1.87, "Ni–O": 1.97, "Ni–Cl": 2.32}, "neighbours": {"Ni1": "4 O (2 at 2.01 and 2 at 2.10 Å) and 2 Cl at 2.44 Å [NiO₄Cl₂ octahedron, angles 79 to 101°]", "Ni2": "3 O (2 at 1.97 and 1 at 2.16 Å) and 3 Cl (1 at 2.32, 1 at 2.42 and 1 at 2.61 Å) [NiO₃Cl₃ octahedron, uneven bonds, angles 74 to 109°]", "Te": "3 O (2 at 1.87 and 1 at 1.96 Å) [TeO₃ trigonal pyramid]", "Cl1": "1 Ni at 2.32 Å", "Cl2": "4 Ni (1 at 2.42, 2 at 2.44 and 1 at 2.61 Å)", "O1": "1 Te at 1.96 Å and 3 Ni (2 at 2.10 and 1 at 2.16 Å)", "O2": "1 Te at 1.87 Å and 2 Ni at 1.97 and 2.01 Å"}, "shortest_distances_of_other_pairs_Å": {"Ni–Ni": 2.89}, "lowest_mixture_of_other_formulas": [{"formula": "Ni2Te3O8", "space_group": "C2/c", "share_of_atoms": 0.542, "formation_energy_eV_per_atom": -1.214, "structure_is_from": "the Materials Project"}, {"formula": "NiCl2", "space_group": "R-3m", "share_of_atoms": 0.375, "formation_energy_eV_per_atom": -1.039, "structure_is_from": "the Materials Project"}, {"formula": "NiO", "space_group": "Fm-3m", "share_of_atoms": 0.083, "formation_energy_eV_per_atom": -1.23, "structure_is_from": "the Materials Project"}], "energy_above_that_mixture_meV_per_atom": 18}, "structure": {"cell": {"a": 5.025, "b": 6.65, "c": 8.026, "beta": 106.1}, "sites": [["Ni", "2a", 0, 0, 0], ["Ni", "2e", 0.2693, 0.25, 0.8014], ["Te", "2e", 0.6072, 0.25, 0.2583], ["Cl", "2e", 0.1646, 0.25, 0.5013], ["Cl", "2e", 0.7466, 0.25, 0.7937], ["O", "2e", 0.2611, 0.25, 0.0696], ["O", "4f", 0.2381, 0.541, 0.8387]], "relaxed_in": "r²SCAN+U+rVV10 (U = 2.4 eV on Ni)", "before_relaxation": {"source": "a calculated one from the Open Quantum Materials Database", "space_group": "P2_1/m", "cell": {"a": 5.034, "b": 6.692, "c": 8.046, "beta": 106.11}, "sites": [["Ni", "2a", 0, 0, 0], ["Ni", "2e", 0.2676, 0.25, 0.7997], ["Te", "2e", 0.6092, 0.25, 0.2595], ["Cl", "2e", 0.1639, 0.25, 0.4995], ["Cl", "2e", 0.7455, 0.25, 0.7919], ["O", "2e", 0.2589, 0.25, 0.0688], ["O", "4f", 0.2356, 0.5394, 0.8374]]}}, "notes_on_the_results": {"notes": ["Through its 2 Cl and 4 O, Ni1 shares faces with 2 Ni, edges with 2 Ni, and corners with 2 Ni (Ni–Cl–Ni 109°) and 4 Te. Through its 3 Cl and 3 O, Ni2 shares faces with 2 Ni, and corners with 4 Ni (Ni–Cl–Ni 109 to 177°) and 3 Te. Through its 3 O, Te shares corners with 7 Ni.", "The strongest bonds, judged by their lengths, form layers, and the shortest contact between those is Te–Cl at 2.94 Å.", "The relaxed crystal is itself among the listed phases, one from OQMD.", "Occupations of the d shells' natural orbitals, out of 1 for each spin, with U = 2.4 eV on Ni: Ni1, majority 1.00 × 3, 0.99 × 2 and minority 1.00 × 2, 0.99, 0.16, 0.14; Ni2, majority 1.00 × 4, 0.99 and minority 1.00, 0.99 × 2, 0.18, 0.13."]}, "run_times": {"relaxation_and_ground_state": ["The learned potential PET-OMat, first guess at the structure, which DFT may not use (16 atoms): 15 s on 4 vCPUs (AMD EPYC).", "r²SCAN+U+rVV10 single point (16 atoms, 36 k-points, spin-polarised): 23 s on 4 vCPUs (Intel Xeon Platinum 8488C).", "r²SCAN+U+rVV10 relaxation, 2 runs (16 atoms, spin-polarised): 18 s (36 k-points, 9 steps) and 27 s (144 k-points, 2 steps) on 16 vCPUs (AMD EPYC).", "r²SCAN+U+rVV10 single point, 4 runs (16 atoms, 40 k-points, light settings): from 12 s to 32 s (spin-polarised) on 4 vCPUs (Intel Xeon), summing to 90 s.", "r²SCAN+U+rVV10 single point, 14 runs (spin-polarised, light settings): from 8 s (16 atoms, 48 k-points) to 28 s (32 atoms, 24 k-points) on 16 vCPUs, summing to 3.4 min.", "r²SCAN+U+rVV10 relaxation (32 atoms, 72 k-points, spin-polarised, 5 steps): 56 s on 16 vCPUs (AMD EPYC).", "r²SCAN+U+rVV10 single point with band energies, 3 runs (32 atoms, spin-polarised): from 31 s (18 k-points, bands at 13 k-points) to 95 s (72 k-points, bands at 10 k-points) on 16 vCPUs (Intel Xeon), summing to 3.7 min.", "r²SCAN+U+rVV10+SOC single point with band energies (32 atoms, 18 k-points, bands at 13 k-points): 1.9 min on 16 vCPUs (Intel Xeon).", "Together these used 3.0 vCPU-hours."]}}